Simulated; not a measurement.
{"formula": "Mg2C3", "space_group": "Pnnm", "property": "point defect", "of": {"defect": "Al on C's site", "site": ["C", "2a", 0, 0, 0]}, "method": {"name": "r²SCAN supercell at one k-point, searched from several starting structures in PBEsol, corrected for its size, and set against HSE06's band edges", "program": "VASP 6.6.1, with our DFT code for the band edges and the permittivity, and pydefect 0.10.1 for the correction", "known_error": "Twenty-four acceptors' levels were 0.26 eV from measured ones on average, and mostly too deep; formation energies were 0.5 eV off for Schottky and Frenkel pairs, nearly all in halides, and a like calculation of neutral oxygen vacancies was 0.8 eV off."}, "notes": ["The remaining notes are on the crystal's structure and ground state.", "The gap in r²SCAN is typically 20 to 30% too narrow, by our tests."], "caution": "Some of these results are doubtful; see the notes after them.", "values": {"host_band_gap_eV": 2.42, "stable_charges": [3, 2, -1], "further_charges_may_be_stable": true, "transition_levels": [{"charges": "+3/+2", "above_valence_band_eV": 0.38, "below_conduction_band_eV": 2.04}, {"charges": "+2/-1", "above_valence_band_eV": 0.84, "below_conduction_band_eV": 1.58}], "formation_energy_with_fermi_level_at_valence_band_top_eV": {"+3": 2.51, "+2": 2.89, "+1": 3.78, "-1": 5.42}, "formation_energy_with_fermi_level_in_mid_gap_eV": 4.21, "growth_for_these_energies": {"favours_the_defect": "most", "chemical_potentials_from_elements_at_0_K_eV": {"Al": -0.47, "C": 0.0}, "in_equilibrium_with": ["the phases into which the crystal would decompose, in its place", "elemental C", "elemental Mg", "solid MgAl₂C₂ from the Materials Project"]}, "unpaired_electrons": {"+3": 0, "+2": 1, "-1": 0}}, "structure": {"cell": {"a": 5.264, "b": 6.401, "c": 3.718}, "sites": [["Mg", "4g", 0.3917, 0.2089, 0], ["C", "2a", 0, 0, 0], ["C", "4g", 0.207, 0.8827, 0]], "relaxed_in": "r²SCAN", "starting_structure": "a calculated one from the Materials Project"}, "ground_state": {"method": "r²SCAN", "program": "our DFT code", "energy_above_hull_meV_per_atom": 59, "magnetic_order": "none"}, "notes_on_the_results": {"notes": ["Charges from +3 to −1 were calculated, in a supercell of 80 atoms whose images lie 10.5 Å apart. There, at one mean-value k-point, away from Γ, VASP relaxed 17 defect structures with PBEsol, and then, with r²SCAN, the best at each charge that the defect held. A relaxation stops, often at its first step in the second functional, once it is predicted to gain under 4 meV more in the first or 8 meV in the second, and that gain is counted. One that runs out of steps may have up to 50 meV left. The size correction (after Kumagai and Oba) uses a static permittivity of 6.7 to 14.2 by axis. Of two sites it is on the one that is lowest at a charge of −1, by 0.83 eV in PBEsol. Its other charges were started only there, and on another site its levels may differ.", "Aligned by the mean electrostatic potential, HSE06's valence-band top lies 0.37 eV below r²SCAN's, and its conduction-band bottom 0.07 eV above r²SCAN's, whose gap is 1.98 eV with the supercell's settings. Unless it is said below, a deep level stays put while those edges move, so its depth changes by that edge's shift.", "The level (+2/−1) is where those two charges cross, but the charge 0 may be stable between them, since the search for a trapped hole found only one that has at most a quarter of its orbital on any one atom, and whose depth this method can't give. Such a carrier can still be a small polaron that one atom shares with its neighbours. By r²SCAN or r²SCAN+rVV10, with the self-interaction taken out, most that we examined had over two thirds of their orbital on seven atoms. Whatever that state's energy, the charges +1 and −1 cross 0.82 eV above the valence-band top and 1.60 eV below the conduction-band bottom, so the acceptor level is at least that deep. The charge of +2 may not be stable at all, since the state at a charge of 0 may lie lower.", "At a charge of −1, it has 2 C at 1.79 Å, where C had 2 C at 1.32 Å. At a charge of +2, with one unpaired electron and 70% of the atoms' spin on two C, it has 5 C at 1.96 to 2.38 Å, where C had 2 C at 1.32 Å, and lies 2.2 Å off the site, and one C atom has moved 1.0 Å towards the defect's site. At a charge of +3, it has 4 C at 1.97 to 2.04 Å, where C had 2 C at 1.32 Å, and lies 2.3 Å off the site, and one C atom has moved 1.2 Å towards the defect's site.", "These energies put the crystal 59 meV per atom above its competing phases of other formulas, so it is taken as level with them, which narrows the chemical potentials' range or fixes them.", "These further numbers aren't settled. A state at a charge of 0 isn't counted, since a carrier might trap itself more deeply. If it is counted, then by r²SCAN's own states, at +3, +2, +1, 0 and −1, the metastable (0/−1) lies 0.65 eV above the valence-band top, and (+2/−1) lies 0.84 eV above the valence-band top. At a charge of 0 the search for a trapped hole found one that is bound by 0.69 eV, but only 21% of it lies on its leading atom. The distortion that traps the hole costs 0.31 eV, so that its light would peak at 1.42 eV.", "No growth is in equilibrium with so unstable a crystal. Its own atoms' chemical potentials are on average 0.06 eV higher than those that are used, and one element's may be many times that, which would shift the formation energies, but not the levels. The supercell's shape and volume were held, and the strain around this Al reaches its images, so the formation energies may be too high or too low.", "The size correction reaches 1.8 eV, so the energy at a charge of +3 is less sure. At a charge of +2 and +3 it has moved so far that it is really an interstitial beside a vacancy. Only the nearest neighbours are listed, so longer bonds may be left out. HSE06 often makes so wide a gap too narrow, by a few tenths of an eV or, in the widest, by over 2 eV, so levels may lie further from one edge or both than is given, and one just inside the true gap may be missed. The edges' error also passes into the formation energies of charged states, and of those with a shallow or localised carrier."]}, "run_times": {"this_property": ["Our DFT code, r²SCAN single point (10 atoms, 72 k-points): 3 s on 4 vCPUs (AMD EPYC 9R45).", "Our DFT code, HSE06 single point with band energies (10 atoms, 90 k-points, bands at 3 k-points): 19 s on 16 vCPUs (AMD EPYC).", "Our DFT code, r²SCAN single point with band energies (10 atoms, 192 k-points, bands at 4 k-points): 8 s on 4 vCPUs (Intel Xeon Platinum 8259CL).", "Our DFT code, r²SCAN DFPT Γ-point phonons, permittivity and Born charges with their ground state (10 atoms, 120 k-points, further k-points of its own for the field's response): 36 s on 4 vCPUs (AMD EPYC).", "pydefect, finite-size charge corrections, 27 runs: 2 to 4 s each on 4 vCPUs (AMD EPYC), summing to 68 s.", "Its runs, timed or not, include those on the perfect crystal, and any on an element, but not those behind its hull of competing phases."]}}